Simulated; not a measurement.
{"formula": "Cs2CaGeI6", "space_group": "P4/mmm", "property": "band gap", "method": {"name": "HSE06, without phonons or spin–orbit coupling, but for the values that name the coupling", "program": "dft", "known_error": "In our tests on 31 oxides and halides of Zn, Cd, Ga, In, Ge, Sn or Sb, HSE06's gap was nearly always narrower than the measured one, by 0.55 eV on average."}, "notes": ["The change that spin–orbit coupling makes to the gap is from HSE06 made self-consistent with it."], "structure": {"cell": {"a": 5.992, "c": 12.051}, "sites": [["Cs", "2g", 0, 0, 0.2557], ["Ca", "1c", 0.5, 0.5, 0], ["Ge", "1d", 0.5, 0.5, 0.5], ["I", "2e", 0, 0.5, 0.5], ["I", "2f", 0, 0.5, 0], ["I", "2h", 0.5, 0.5, 0.2562]], "relaxed_in": "r²SCAN+rVV10", "starting_structure": "a calculated one from the Alexandria database"}, "values": {"band_gap_eV": 1.58, "gap_type": "indirect", "valence_top_at": "A", "conduction_bottom_at": "M", "least_direct_gap_eV": 1.61, "least_direct_gap_at": "M", "band_gap_with_spin_orbit_eV": 1.37, "gap_type_with_spin_orbit": "indirect, but nearly direct", "least_direct_gap_with_spin_orbit_eV": 1.4}, "ground_state": {"method": "r²SCAN+rVV10", "program": "dft", "energy_above_hull_meV_per_atom": 32, "band_gap_eV": 1.25, "band_gap_with_spin_orbit_eV": 1.06, "magnetic_order": "none"}, "notes_on_the_results": {"notes": ["At their nearest, the two edges' k-points lie 0.26 Å⁻¹ apart."]}, "run_times": {"this_property": ["HSE06 single point with band energies, 2 runs (10 atoms): 11 s (8 k-points, bands at 1 k-point) and 57 s (75 k-points, bands at 4 k-points) on 16 vCPUs (Intel Xeon).", "HSE06+SOC single point with band energies (10 atoms, 8 k-points, bands at 1 k-point): 61 s on 16 vCPUs (Intel Xeon).", "Together these used 34 vCPU-minutes."]}}